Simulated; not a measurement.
{"formula": "ZnCr2S4", "space_group": "Fd-3m", "property": "the elastic constants, and the bulk, shear and Young's moduli", "method": {"name": "small strains, starting from the crystal as relaxed in OFR2", "program": "VASP 6.6.1", "run_in": "OFR2", "as_run": ["VASP strained the relaxed crystal, in OFR2."], "in_general": "The cell is strained slightly along each independent direction, its atoms are relaxed, and the elastic constants are read from the stresses, in the ground state's own method and magnetic order. The moduli are Hill's means for a dense polycrystal at 0 K. They say how a perfect crystal gives at first, and nothing of when it yields or breaks. Our DFT code, VASP or ABINIT gives the forces and stresses, and our own scripts fit the constants to them. Outside our DFT code they also relax the atoms, and they correct VASP's stress for its cutoff."}, "notes": ["VASP strained the relaxed crystal, in OFR2."], "structure": {"origin_choice": 2, "cell": {"a": 9.912}, "sites": [["Zn", "8a", 0.125, 0.125, 0.125], ["Cr", "16d", 0.5, 0.5, 0.5], ["S", "32e", 0.2595, 0.2595, 0.2595]], "relaxed_in": "OFR2", "starting_structure": "a measured one from the Crystallography Open Database"}, "values": {"bulk_modulus_in_GPa": 99, "shear_modulus_in_GPa": 43, "Young's_modulus_in_GPa": 112}, "notes_on_the_results": {"notes": ["Elastic constants in GPa (atoms relaxed under strains of about 1%, averaged over magnetic domains): C₁₁ = 145, C₁₂ = 76.1, C₄₄ = 49.0.", "A polycrystal, by Hill's mean: bulk modulus 99.2 GPa, shear modulus 42.6 GPa, Young's modulus 112 GPa, Poisson's ratio 0.31."]}, "run_times": {"this_calculation": ["The learned potential PET-OMat, finite-difference Hessian to precondition DFT's relaxation, 5 runs (28 atoms): 14 to 18 s each on 4 vCPUs (AMD EPYC), summing to 82 s.", "VASP, OFR2 relaxation in a fixed cell for the elastic constants, 4 runs (28 atoms, 36 k-points, spin-polarised): from 25 min (3 steps) to 66 min (4 steps) on 32 vCPUs, summing to 2.8 h.", "VASP, OFR2 relaxation in a fixed cell for the elastic constants (28 atoms, 36 k-points, spin-polarised, 2 steps): 25 min on 16 vCPUs (Intel Xeon).", "Together these used 97 vCPU-hours."]}}